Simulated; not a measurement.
{"fragment": "CH3", "formula": "CH3", "face": "D0₂₃-ZrAl₃(110)", "about": "Part of a network of reactions for the thermal atomic layer deposition of ZrAl3 on itself. The slab was cut from the crystal at rev-vdW-DF2's lattice (a = 4.007, c = 17.296 Å), and is 8.6 Å thick, with its lowest 57% of atoms held and Al outermost. In rev-vdW-DF2 it had the lowest surface energy of 26 endings of 5 low-index faces that aren't polar, each in its smallest cell, at chemical potentials midway between those of the film's equilibria with its two neighbouring solids. In rev-vdW-DF2's tests of this slab with Cl, CO and an adatom, a finer k-mesh than the energies' moved an energy of adsorption by up to 0.03 eV (1.9%), a wider cell (where the site was the same) by 0.01 eV (0.7%), and more held layers by 0.05 eV (3.6%), where the percentages are of those energies' mean size. The film is taken to be this form of the crystal, though it may grow in another, or be amorphous.", "method": "Plane-wave PAW DFT. rev-vdW-DF2 made the structures and vibrations, from starts that learned potentials proposed, and r²SCAN+rVV10, optB88-vdW and RPBE are single points on those structures. optB88-vdW is close kin to rev-vdW-DF2, so their agreement shows little, and RPBE has no dispersion, so it binds large fragments too weakly. A star marks what is adsorbed. Each fragment is alone in its cell on a clean face, where a film that grows is crowded and rough. Energies are electronic, with no zero-point energy unless they say so. The slab is Al66Zr18, with its lowest 48 atoms held, in a cell of 1.47 nm² by 25 Å, with a dipole correction. Its k-mesh is 2×2 shifted for structures and 3×3 shifted for energies, which are extrapolated from a Gaussian smearing of 0.2 eV. Each energy had a search for lower electronic states. rev-vdW-DF2's also tested for a magnet, and the other methods have spin only where it found one. Free molecules and solids were relaxed in rev-vdW-DF2 too, in cells and meshes of their own, and each method has one cutoff for them and the slab. Atoms count as bonded within 1.22 times the sum of their covalent radii plus 0.1 Å, and hollows of different stacking aren't told apart. Wavenumbers are with the slab held still, so by the reduced mass the stretch of a bond to one of its atoms is too low, by up to about half where that atom is much the lighter.", "search": "The learned potential PET-MAD relaxed 32 starts, which were made by docking it at random sites. It then tried 16 changes to the lowest. Another learned potential relaxed 96 more starts. DFT relaxed 4 of the proposed structures.", "known_errors": ["Against 9 binding energies of H, O and small molecules on Ru, Rh and Ir, derived from measurements, the mean absolute error was 0.33 eV (29% of the mean size) in rev-vdW-DF2, 0.49 (43%) in r²SCAN+rVV10, 0.33 (29%) in optB88-vdW and 0.29 (25%) in RPBE. In rev-vdW-DF2, all of them were too strong. RPBE's error is mostly that of NH₃ and two alkanes, which it binds too weakly or not at all. In rev-vdW-DF2, 7 differences between them of over 0.2 eV (0.61 on average) were 25% off, and 100% had the right sign. So rev-vdW-DF2 missed our pass mark (0.2 eV and 25%, with differences under 50% off and 85% right in sign). Trends between faces are barely tested. No measured case had a halogen, a precursor or a large ligand, or was on Mo or a compound.", "A random 75 early fragments were searched again, about three times as hard and from another seed. In rev-vdW-DF2 that found a state over 0.1 eV lower (3% of a mean formation energy) in 6 of them, by at most 0.8 eV. The larger ones among them had had about 50 to 65 starts on PET-MAD, where later ones have 112."], "adsorption_energy_eV": {"reaction": "CH3(g) → CH3*", "unpaired_electrons_in_the_gas": 1, "rev-vdW-DF2": -2.19, "r²SCAN+rVV10": -2.03, "optB88-vdW": -2.19, "RPBE": -1.84, "range": "0.35 eV, 17% of their mean size (0.16 eV without RPBE)", "signs": "agree"}, "formation_energy_eV": {"reaction": "CH4(g) → CH3* + 0.5 H2(g)", "rev-vdW-DF2": 0.27, "r²SCAN+rVV10": 0.31, "optB88-vdW": 0.22, "RPBE": 0.53, "range": "0.31 eV, 93% of their mean size (0.09 eV without RPBE)", "signs": "agree"}, "desorption": {"about": "Whole, by detailed balance with an ideal gas, assuming that every collision sticks with no barrier, on 15 sites a nm². It may react sooner. The adsorbate's atoms vibrate harmonically on a rigid slab, with imaginary modes and those under 50 cm⁻¹ raised to that, which understates the entropy of what is loosely bound.", "°C": [200, 300, 400], "rev-vdW-DF2_zero_point_change_on_adsorbing_eV": 0.13, "free_energy_of_adsorption_at_10_Pa_eV": {"rev-vdW-DF2": [-1.03, -0.81, -0.59], "r²SCAN+rVV10": [-0.88, -0.65, -0.44], "optB88-vdW": [-1.03, -0.81, -0.59], "RPBE": [-0.69, -0.46, -0.25]}, "log10_rate_constant_per_s": {"rev-vdW-DF2": [-6.6, -2.8, -0.2], "r²SCAN+rVV10": [-5.0, -1.5, 1.0], "optB88-vdW": [-6.7, -2.8, -0.2], "RPBE": [-3.0, 0.2, 2.4], "range": [3.7, 3.0, 2.6], "range_without_RPBE": [1.7, 1.3, 1.2]}}, "in_rev-vdW-DF2": {"bonded": "C to 1 Al", "bonds_to_the_slab_Å": {"C1–Al(s)": [2.0]}, "own_bonds_Å": {"C1–H2": 1.1, "C1–H3": 1.1, "C1–H4": 1.1}, "bader_charge_e": -0.72, "bader_charges_e": {"C1": -0.69, "H2": -0.01, "H3": -0.01, "H4": -0.01}, "work_function_eV": {"clean": 4.21, "with_it": 4.3}, "largest_move_of_a_slab_atom_Å": 0.26, "wavenumbers_cm-1": "77 79 92 457 603 631 1151 1393 1395 2915 2992 3000", "poses_and_their_eV_above_it_on_the_structures_mesh": [["C to 1 Al", 0.0], ["C to 2 Al", 0.06], ["C to 1 Al", 0.14]], "structure_Å": "C1 0.00 0.00 2.22; H2 1.04 -0.21 2.52; H3 -0.25 1.03 2.52; H4 -0.66 -0.68 2.78; Al(s) -0.29 -0.30 0.25"}, "run_times": ["a search for a fragment's poses with the learned potential PET-MAD (88 atoms): 224 s on 16 vCPUs (Intel Xeon).", "relaxations with a learned potential, and not DFT (88 atoms): 13 s on one shared H100.", "rev-vdW-DF2 relaxation of a slab, 5 runs (84 to 88 atoms): 34 to 510 s each on 16 vCPUs (AMD EPYC, Intel Xeon).", "rev-vdW-DF2 single point on a slab, with a search for lower electronic states, 4 runs (84 to 88 atoms): 63 to 754 s each on 16 vCPUs (AMD EPYC, Intel Xeon).", "r²SCAN+rVV10 single point on a slab, with a search for lower electronic states, 2 runs (84 to 88 atoms): 99 to 435 s each on 16 vCPUs (AMD EPYC, Intel Xeon).", "optB88-vdW single point on a slab, with a search for lower electronic states, 2 runs (84 to 88 atoms): 56 to 108 s each on 16 vCPUs (AMD EPYC, Intel Xeon).", "RPBE single point on a slab, with a search for lower electronic states, 2 runs (84 to 88 atoms): 28 to 31 s each on 16 vCPUs (AMD EPYC).", "rev-vdW-DF2 force constants of an adsorbate by finite differences in the DFT code (88 atoms): 540 s on 16 vCPUs (AMD EPYC)."]}